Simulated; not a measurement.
{"formula": "Cs2NaCoF6", "space_group": "C2/m", "property": "magnetic ground state among collinear orders", "method": {"name": "r²SCAN+U (U = 2.3 eV on Co)", "program": "dft", "known_error": "On oxides and halides with a U in our tests, it told rightly whether a magnet has a net moment or is an antiferromagnet in 158 of 184, missed measured ordered moments by 0.3 μB on average, and gave an order to 10 of 11 that really have none. Its competing phases and elements may have used one too. Put on one zero, their energies agreed within 0.13 meV per atom in nine of ten, but about one magnetic run in fifty ended in another state."}, "notes": ["The moments are spins alone, and a site's is that within a sphere whose radius is about 0.4 of its atom's shortest bond.", "A label such as Co1 counts that element's sites, in the structure's order.", "In our tests on five chlorides and bromides, the gap in r²SCAN with a U was up to 1.5 eV too narrow. We have tested no fluoride, whose gap may be several eV too narrow.", "With a U, an order of the d orbitals can distort a crystal far more than it really does."], "caution": "Some of these results are doubtful; see the notes after them.", "values": {"magnetic_order": "ferromagnetic", "kind_of_order_is_decided_in_this_method": false, "net_moment_μB_per_formula_unit": 4.0, "magnetisation_T": 0.27, "site_moments_μB": {"Co1": 3.17, "Co2": 3.14, "F4": 0.11, "F2": 0.09, "F3": 0.11, "F1": 0.09}, "list_of_orders": [{"order": "spins opposed in 2/3 of the Co1–Co2 pairs at 6.19 Å and 2/3 of the Co1–Co1 pairs at 6.24 Å", "energy_meV_per_magnetic_atom": -0.2}, {"order": "spins opposed in 1/3 of the Co1–Co2 pairs at 6.19 Å and 2/3 of the Co1–Co1 pairs at 6.24 Å", "energy_meV_per_magnetic_atom": -0.2}, {"order": "spins opposed in half of the Co1–Co2 pairs at 6.19 Å and 2/3 of the Co1–Co1 pairs at 6.24 Å", "energy_meV_per_magnetic_atom": -0.2}, {"order": "spins opposed in all of the Co1–Co2 pairs at 6.19 Å and none of the Co1–Co1 pairs at 6.24 Å", "energy_meV_per_magnetic_atom": -0.1}, {"order": "parallel spins", "energy_meV_per_magnetic_atom": 0}]}, "structure": {"cell": {"a": 10.819, "b": 6.239, "c": 10.679, "beta": 109.71}, "sites": [["Cs", "4i", 0.1302, 0, 0.3828], ["Cs", "4i", 0.2811, 0, 0.848], ["Na", "4i", 0.4056, 0, 0.2111], ["Co", "2a", 0, 0, 0], ["Co", "2d", 0, 0.5, 0.5], ["F", "4i", 0.1864, 0, 0.1093], ["F", "4i", 0.3947, 0, 0.6166], ["F", "8j", 0.0361, 0.2223, 0.8929], ["F", "8j", 0.1066, 0.2843, 0.6132]], "relaxed_in": "r²SCAN+U (U = 2.3 eV on Co)", "starting_structure": "a calculated one from the Materials Project"}, "ground_state": {"method": "r²SCAN+U", "program": "dft", "energy_above_hull_meV_per_atom": 0}, "notes_on_the_results": {"notes": ["By their coarse meshes of k-points, the list's energies can be several meV off.", "The lowest orders that were compared lie within 1 meV per magnetic atom of each other, so in this method the crystal would order only below about 10 K, if at all, unless other pairs of spins couple more strongly.", "The crystal's structure is within 0.1 Å of space group R-3m.", "The crystal's relaxation began in space group R-3m with 20 atoms in the primitive cell, and didn't keep that symmetry.", "The magnetic order is undecided, since the lowest states are too close to rank with confidence. One of them has opposed spins and no net moment, and the values are for another.", "No state is clearly lower than this one, of those found from ten collinear starts. The list's distances and energies, per Co, are from rougher runs with fewer k-points, on the structure relaxed from parallel spins. With the full k-points, and relaxed only where that promised a gain, the best other state lies 0.2 meV per Co lower. That is so slight that parallel spins are shown by convention. The list leaves out further states, from 0.0 up.", "The electrons with a U may settle in several states, and this is the lowest that a search found in this cell. The orbitals with a U have less symmetry than the starting structure, and the atoms were free to follow."]}}